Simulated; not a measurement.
{"formula": "Cu3Ti4O12", "space_group": "Im-3", "property": "plasma frequency and Fermi velocity", "method": {"name": "r²SCAN", "program": "The DFT code and BoltzTraP2 26.3.1", "known_error": "In our tests on 28 metals, its plasma frequencies missed the measured ones by 13% in the median and were mostly too high, most of all in the magnets Fe and FeSn, at 1.7 and 2.6 times the measured."}, "notes": ["BoltzTraP2 interpolated the bands from 76 irreducible k-points. The sums over the Fermi surface are at 300 K, without spin–orbit coupling. The plasma frequency is Drude's, unscreened. All electrons are taken to have one mean free path λ, which isn't calculated. Correlations that make electrons heavier are left out.", "These are the figures of the magnetic order that is given, and can change much with that order.", "The remaining notes are on the crystal's structure and ground state.", "Without a U, r²SCAN can turn an insulating oxide or halide with moments into a metal.", "r²SCAN can give a metal moments that are too large, or that the real one lacks, and can choose the wrong order."], "caution": "The crystal's structure or ground state is in some doubt; see the notes after the results.", "values": {"plasma_frequency_eV": 1.71, "rms_fermi_velocity_1e5_m_per_s": 2.19, "resistivity_times_mean_free_path_1e-16_ohm_m2": 37.6, "spin_polarisation_of_current_percent": 99}, "structure": {"cell": {"a": 7.312}, "sites": [["Cu", "6b", 0, 0.5, 0.5], ["Ti", "8c", 0.25, 0.25, 0.25], ["O", "24g", 0, 0.177, 0.3163]], "relaxed_in": "r²SCAN", "starting_structure": "a calculated one from the Materials Project"}, "ground_state": {"method": "r²SCAN", "program": "dft", "energy_above_hull_meV_per_atom": 62, "magnetic_order": "ferromagnetic", "kind_of_order_is_decided_in_this_method": false}, "notes_on_the_results": {"notes": ["The mean plasma frequency is 1.71 eV for the majority spin and 0.14 eV for the minority spin, which add in squares. In these sums the two spins have 0.24 and 0.01 states per eV and atom, with root-mean-square velocities of 2.20 and 1.23 × 10⁵ m/s. With one relaxation time, the current's spin polarisation is 99%, in favour of the majority spin.", "The remaining notes are on the crystal's structure and ground state.", "The magnetic order is undecided, since the lowest states are too close to rank with confidence."]}, "run_times": {"this_property": ["r²SCAN single point with band energies, 3 runs (19 atoms, 8×8×8 k-mesh, spin-polarised): from 12 s (bands at 35 k-points) to 48 s (bands at 320 k-points) on 16 vCPUs (AMD EPYC), summing to 82 s.", "BoltzTraP2, band interpolation and Boltzmann transport, 2 runs (19 atoms, 6 bands): 4 s (35 irreducible k-points) and 4 s (76 irreducible k-points) on 4 vCPUs (Intel Xeon).", "Together these used 22 vCPU-minutes."]}}